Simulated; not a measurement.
{"formula": "Pa2GeSbH2", "space_group": "P-3m1", "property": "orbital make-up of the electronic states", "method": {"name": "r²SCAN, with Löwdin's projections of the states", "program": "our DFT code", "known_error": "In our tests on 61 crystals, our DFT code and VASP agreed within 0.05 eV on a centre and 1 point on a share nine times in ten, but another choice of orbitals often changes a share by 10 to 60% of itself, and typically moves a centre by 0.1 eV, or by 0.3 for an early metal's d and 0.7 for a metal's p."}, "notes": ["Our DFT code projects the states on free atoms' orbitals, made orthogonal by Löwdin's method, and our own script averages over energy, so counts and shares are approximate.", "A shell's centre is the mean energy of the middle 80% of its filled states, over all its element's atoms, and its marks are the means around their 10% and 90% points. Its count includes its share of the bonds, so a formally empty shell has one too.", "Energies are from the valence-band top, and states are counted down to −12 eV, or −17 for Pa 6d, Ge 4s, Ge 4p, Sb 5s and Sb 5p. A shell may have gaps between its marks, so its centre is a mean and needn't be a level. Weight in a distant band can pull a mark far out, and the centre too.", "In reality the 5f states of Pa are much changed by spin–orbit coupling and by correlation, which are left out, so their figures are only a rough guide.", "The shares of the highest filled and the lowest empty state are means over any states that are degenerate with them. Those within 0.3 eV can differ, since a flatter band nearby can outweigh that state.", "The rest of the states lies in shells that aren't named, such as most elements' outer s, or in no orbital, as between the atoms. Most metals' empty p shells aren't projected on, so their neighbours' counts and shares take in part of that weight.", "The d shell of Pa is wide enough to take in part of the neighbours' states, so its weight in the filled states can be too high.", "These states are calculated without spin–orbit coupling, which would split Sb 5p.", "The remaining notes are on the crystal's structure and ground state.", "Few compounds of Pa have been made, so a missing competing phase is likelier than usual.", "A partly filled 5f shell has several states in r²SCAN, and a calculation can end in one that is up to 0.1 eV per atom above the lowest, with another gap and another ranking of the magnetic orders. In our tests, r²SCAN's volumes for metals with moments on uranium, plutonium or americium ran from 6% too small to 15% too large.", "The ground state's moments on protactinium are the spins alone, without the orbital moments that spin–orbit coupling brings. The real moments on protactinium, and their order, may be quite different, and in many such metals they vanish.", "r²SCAN puts the filled 5f levels of protactinium too high and the empty ones too low, so the real gap may be much wider than r²SCAN's.", "r²SCAN can choose the wrong magnetic order, or give one to a crystal that really has none."], "structure": {"cell": {"a": 3.966, "c": 7.986}, "sites": [["Pa", "2d", "1/3", "2/3", 0.2293], ["Ge", "1a", 0, 0, 0], ["Sb", "1b", 0, 0, 0.5], ["H", "2d", "1/3", "2/3", 0.7609]], "relaxed_in": "r²SCAN", "starting_structure": "a calculated one from the Alexandria database"}, "values": {"filled_shells": {"Pa 6d": {"electrons_per_atom": 3.0, "centre_eV": null, "lower_mark_eV": null, "upper_mark_eV": -1.2}, "Pa 5f": {"electrons_per_atom": 1.6, "centre_eV": -1.27, "lower_mark_eV": -3.7, "upper_mark_eV": -0.1}, "Ge 4s": {"electrons_per_atom": 1.2, "centre_eV": -8.12, "lower_mark_eV": -8.6, "upper_mark_eV": -6.4}, "Ge 4p": {"electrons_per_atom": 2.6, "centre_eV": -1.82, "lower_mark_eV": -3.8, "upper_mark_eV": -1.1}, "Sb 5s": {"electrons_per_atom": 1.4, "centre_eV": -9.33, "lower_mark_eV": -10.0, "upper_mark_eV": -7.7}, "Sb 5p": {"electrons_per_atom": 3.2, "centre_eV": -2.42, "lower_mark_eV": -4.3, "upper_mark_eV": -1.1}, "H 1s": {"electrons_per_atom": 1.0, "centre_eV": -4.74, "lower_mark_eV": -5.8, "upper_mark_eV": -2.4}}, "shares_within_0.3_eV_of_the_valence_band_top_percent": {"Pa 5f": 83, "Pa 6d": 13, "Sb 5p": 1, "Ge 4p": 1, "the rest": 1}, "shares_within_0.3_eV_of_the_conduction_band_bottom_percent": {"Pa 5f": 92, "Pa 6d": 7, "the rest": 1}, "shares_of_the_highest_filled_state_percent": {"Pa 5f": 92, "Pa 6d": 7, "the rest": 1}, "shares_of_the_lowest_empty_state_percent": {"Pa 5f": 65, "Pa 6d": 28, "Sb 5p": 3, "Ge 4p": 2, "the rest": 2}}, "ground_state": {"method": "r²SCAN", "program": "our DFT code", "energy_above_hull_meV_per_atom": 0, "magnetic_order": "antiferromagnetic"}, "notes_on_the_results": {"notes": ["Part of Pa 6d lies far down, among the s bands, which pull its lower mark down to −8.0 eV, and can pull its centre too, which comes out at −3.45 eV, so neither is given as a value."]}, "run_times": {"this_property": ["Our DFT code, r²SCAN single point with density of states (12 atoms, 300 k-points, 1,024-point k-mesh for the density of states, spin-polarised): 30 s on 16 vCPUs (Intel Xeon)."]}}